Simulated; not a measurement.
{"formula": "MnIn2TiO6", "space_group": "R3", "property": "phonon spectrum", "method": {"name": "harmonic phonons by finite displacements in r²SCAN+U", "program": "The DFT code for the forces and phonopy 4.13 for the interpolation, with our own scripts for the force constants and sums", "known_error": "In our tests of r²SCAN on magnetic insulators, mostly with a U, the highest optical frequency at Γ, without any longitudinal shift, was typically 1% from the measured one and at worst 35% (17 crystals), and the entropy, which lacks the spins' part, up to 22% too low (4)."}, "notes": ["The force constants are from frozen waves at 4 distinct wavevectors, on a superlattice that is at least 10 Å across.", "The LO–TO splitting is from Born charges and ε∞ found by perturbation theory with PBEsol+U, on the crystal as relaxed in PBEsol+U, with a U of 3.9 eV on Mn, so the longitudinal modes and the highest frequency are less sure than the rest.", "The optical frequencies at Γ are without the shift of the longitudinal modes.", "The sums over the modes are given whether or not the crystal survives to each temperature, and leave out anharmonicity, thermal expansion and the spins' part.", "An instability between the calculated wavevectors could be missed, as could a weak one to a uniform strain.", "The Debye temperature is that of a Debye spectrum with the same mean frequency, and can lie far from the usual one, which rests on the sound waves.", "The dispersion's lines are in the reciprocal axes of the conventional cell, and run from Γ up to the wave that doubles the primitive cell. A point with * is interpolated, which is least sure for the lowest branches, and can make a real mode imaginary. At ζ = 0 the longitudinal modes have their shift for that direction.", "Wavevectors q are in the reciprocal axes of the conventional cell.", "The remaining notes are on the crystal's structure and ground state.", "In our tests on oxides of divalent Mn or Ni, the gap in r²SCAN with a U was mostly too narrow, by up to 1.8 eV.", "r²SCAN+U can choose the wrong magnetic order, or give one to a crystal that really has none."], "caution": "The crystal's structure or ground state is in some doubt; see the notes after the results.", "values": {"has_imaginary_modes": false, "highest_frequency_cm-1": 684, "optical_frequencies_at_gamma_cm-1": [130, 173, 173, 175, 207, 207, 223, 233, 233, 273, 273, 317, 317, 359, 380, 391, 391, 422, 422, 446, 474, 492, 492, 576, 576, 594, 649], "highest_longitudinal_frequency_at_gamma_cm-1": 673, "frequencies_at_zone_boundary_cm-1": {"q = (1/2, 0, 1/2)": [92, 100, 101, 113, 130, 134, 194, 198, 216, 240, 245, 260, 275, 288, 320, 335, 349, 366, 401, 405, 409, 445, 446, 477, 517, 542, 594, 598, 646, 660], "q = (0, 1/2, 1)": [92, 108, 113, 118, 127, 159, 177, 183, 188, 235, 251, 254, 285, 309, 326, 336, 343, 359, 385, 409, 443, 451, 467, 489, 522, 541, 562, 604, 627, 663], "q = (0, 0, 3/2)": [101, 101, 109, 109, 119, 134, 192, 216, 216, 242, 243, 243, 297, 297, 324, 324, 371, 385, 387, 387, 415, 415, 481, 524, 524, 553, 553, 585, 615, 684]}, "dispersion_cm-1": {"(ζ, 0, 0)": {"ζ = 0": [0, 0, 0, 130, 173, 175, 175, 207, 207, 223, 233, 246, 273, 279, 317, 341, 359, 380, 391, 399, 422, 446, 471, 474, 492, 573, 576, 594, 649, 658], "ζ = 3/4*": [78, 92, 114, 128, 134, 149, 178, 193, 209, 237, 250, 258, 283, 298, 319, 335, 352, 364, 394, 410, 424, 439, 467, 492, 523, 538, 577, 589, 629, 670], "ζ = 3/2": [92, 108, 113, 118, 127, 159, 177, 183, 188, 235, 251, 254, 285, 309, 326, 336, 343, 359, 385, 409, 443, 451, 467, 489, 522, 541, 562, 604, 627, 663]}, "(ζ, ζ, 0)": {"ζ = 0": [0, 0, 0, 130, 173, 175, 175, 207, 207, 223, 233, 246, 273, 279, 317, 341, 359, 380, 391, 399, 422, 446, 471, 474, 492, 573, 576, 594, 649, 658], "ζ = 1/3*": [94, 101, 111, 119, 126, 140, 166, 192, 211, 245, 248, 265, 280, 291, 328, 332, 349, 368, 394, 403, 430, 447, 457, 475, 508, 545, 585, 618, 625, 660], "ζ = 1/2": [92, 108, 113, 118, 127, 159, 177, 183, 188, 235, 251, 254, 285, 309, 326, 336, 343, 359, 385, 409, 443, 451, 467, 489, 522, 541, 562, 604, 627, 663]}, "(0, 0, ζ)": {"ζ = 0": [0, 0, 0, 131, 173, 173, 177, 207, 207, 233, 233, 273, 273, 287, 317, 317, 378, 391, 391, 400, 422, 422, 455, 492, 492, 576, 576, 585, 611, 673], "ζ = 3/4*": [55, 59, 99, 130, 146, 148, 172, 209, 218, 235, 241, 268, 279, 287, 316, 330, 375, 385, 391, 395, 417, 419, 470, 502, 504, 566, 570, 585, 612, 679], "ζ = 3/2": [101, 101, 109, 109, 119, 134, 192, 216, 216, 242, 243, 243, 297, 297, 324, 324, 371, 385, 387, 387, 415, 415, 481, 524, 524, 553, 553, 585, 615, 684]}}, "density_of_states": {"bin_width_cm-1": 40, "percent_of_modes": [0, 2, 9, 8, 7, 6, 9, 5, 10, 7, 7, 7, 5, 4, 5, 4, 4, 0]}, "mean_frequency_cm-1": 337, "mean_frequency_by_element_cm-1": {"Mn": 196, "In": 169, "Ti": 309, "O": 421}, "debye_temperature_of_the_mean_frequency_K": 646, "widest_gap_cm-1": 9, "branch_groups": [{"branches": 29, "range_cm-1": [0, 649], "kinetic_energy_percent": {"O": 59, "In": 21, "Mn": 10, "Ti": 10}}, {"branches": 1, "range_cm-1": [658, 684], "kinetic_energy_percent": {"O": 92}}], "zero_point_energy_meV_per_atom": 62.6, "vibrational_free_energy_meV_per_atom": {"50 K": 62, "100 K": 61, "200 K": 52, "298 K": 36, "600 K": -52, "1000 K": -225}, "vibrational_entropy_J_per_K_mol_atoms": {"50 K": 1.1, "100 K": 4.6, "200 K": 12.7, "298 K": 19.7, "600 K": 35.0, "1000 K": 47.2}, "isochoric_heat_capacity_J_per_K_mol_atoms": {"50 K": 2.7, "100 K": 7.8, "200 K": 15.7, "298 K": 19.6, "600 K": 23.4, "1000 K": 24.3}, "isochoric_specific_heat_at_298_K_J_per_g_K": 0.458, "mean_on_site_force_constant_N_per_m": {"Mn": 147, "In": 258, "Ti": 325, "O": 186}, "rms_displacement_along_one_axis_at_298_K_Å": {"Mn": 0.078, "In": 0.068, "Ti": 0.066, "O": 0.078}, "rms_displacement_along_one_axis_at_0_K_Å": {"Mn": 0.043, "In": 0.033, "Ti": 0.039, "O": 0.055}, "rms_displacement_by_axis_at_298_K_Å": {"Mn": {"c": 0.086, "perpendicular to c": 0.074}, "In": {"c": 0.072, "perpendicular to c": 0.065}, "Ti": {"c": 0.068, "perpendicular to c": 0.065}, "O": {"c": 0.083, "perpendicular to c": 0.075}}}, "structure": {"cell": {"a": 5.357, "c": 14.28}, "sites": [["Mn", "3a", 0, 0, 0], ["In", "3a", 0, 0, 0.2196], ["In", "3a", 0, 0, 0.7201], ["Ti", "3a", 0, 0, 0.5086], ["O", "9b", 0.0075, 0.7182, 0.6071], ["O", "9b", 0.0333, 0.3328, 0.1141]], "relaxed_in": "r²SCAN+U (U = 1.7 eV on Mn and 1.4 eV on Ti)", "starting_structure": "a calculated one from the Alexandria database"}, "ground_state": {"method": "r²SCAN+U", "program": "dft", "energy_above_hull_meV_per_atom": 54, "magnetic_order": "ferromagnetic", "kind_of_order_is_decided_in_this_method": false}, "notes_on_the_results": {"notes": ["The zone's boundary is listed only where a wave doubles the cell. The softest mode there has 63% of its kinetic energy on In, 19% on Mn and 11% on O.", "The forces are those of its calculated ferromagnetic order at 0 K.", "The remaining notes are on the crystal's structure and ground state.", "The magnetic order is undecided, since the lowest states are too close to rank with confidence.", "The gap depends on the order: in r²SCAN+U and on the same k-points, another state, with opposed spins and no net moment, has a gap that is 0.29 eV wider."]}, "run_times": {"this_property": ["r²SCAN+U single point (10 atoms, 6×6×6 k-mesh, spin-polarised): 25 s on 4 vCPUs (Intel Xeon).", "r²SCAN+U single point, 92 runs (spin-polarised): from 9 s (10 atoms, 6×6×6 k-mesh) to 1.7 min (20 atoms, 108 k-points) on 16 vCPUs, summing to 40 min.", "PBEsol+U single point, 2 runs (10 atoms, spin-polarised): 7 s (98 k-points) and 16 s (7×7×7 k-mesh) on 4 vCPUs (Intel Xeon).", "PBEsol+U relaxation (10 atoms, 98 k-points, spin-polarised, 5 steps): 11 s on 4 vCPUs (Intel Xeon).", "PBEsol+U single point with band energies (10 atoms, 7×7×7 k-mesh, bands at 92 k-points, spin-polarised): 12 s on 16 vCPUs (AMD EPYC).", "PBEsol+U single point with band energies, 2 runs (10 atoms, 7×7×7 k-mesh, spin-polarised): 19 s (bands at 7 k-points) and 21 s (bands at 17 k-points) on 4 vCPUs (Intel Xeon).", "PBEsol+U DFPT permittivity and Born charges with their ground state (10 atoms, 5×5×5 k-mesh, further k-points of its own for the field's response, spin-polarised): 24 s on 16 vCPUs (AMD EPYC).", "phonopy, phonon spectrum and thermal properties from given force constants (10 atoms): 4 s on 4 vCPUs (Intel Xeon).", "phonopy, phonon density of states from given force constants (10 atoms): 3 s on 4 vCPUs (Intel Xeon).", "phonopy, phonon dispersion from given force constants (10 atoms): 1 s on 4 vCPUs (Intel Xeon).", "Together these used 11 vCPU-hours."]}}